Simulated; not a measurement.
{"formula": "Sr3Pd2P3", "space_group": "Cmcm", "property": "orbital make-up of the electronic states", "method": {"name": "r²SCAN, with Löwdin's projections of the states", "program": "our DFT code", "known_error": "In our tests on 61 crystals, our DFT code and VASP agreed within 0.05 eV on a centre and 1 point on a share nine times in ten, but another choice of orbitals often changes a share by 10 to 60% of itself, and typically moves a centre by 0.1 eV, or by 0.3 for an early metal's d and 0.7 for a metal's p."}, "notes": ["Our DFT code projects the states on free atoms' orbitals, made orthogonal by Löwdin's method, and our own script averages over energy, so counts and shares are approximate.", "A shell's centre is the mean energy of the middle 80% of its filled states, over all its element's atoms, and its marks are the means around their 10% and 90% points. Its count includes its share of the bonds, so a formally empty shell has one too.", "Energies are from the Fermi level, and states are counted down to −12 eV, or −17 for P 3p. A shell may have gaps between its marks, so its centre is a mean and needn't be a level. Weight in a distant band can pull a mark far out, and the centre too.", "Densities of states are of both spins, and are converged to about 5%, except beside narrow peaks and in dips. Those at the Fermi level are averaged over about 0.1 eV, so beside a steep edge they take in its tail.", "The rest of the states lies in shells that aren't named, such as most elements' outer s, or in no orbital, as between the atoms. Most metals' empty p shells aren't projected on, so their neighbours' counts and shares take in part of that weight.", "The empty d shell of Sr is projected on for the shares, and not for the counts.", "The d shell of Sr is wide enough to take in part of the neighbours' states, so its weight at the Fermi level can be too high."], "values": {"filled_shells": {"Pd 4d": {"electrons_per_atom": 9.4, "centre_eV": -3.02, "lower_mark_eV": -4.4, "upper_mark_eV": -1.4}, "P 3p": {"electrons_per_atom": 4.3, "centre_eV": -2.79, "lower_mark_eV": -5.3, "upper_mark_eV": -0.5}}, "states_at_the_fermi_level_per_eV_per_atom": 0.31, "mean_states_per_eV_per_atom_in_ranges_from_the_fermi_level": {"−1.5 to 0 eV": 0.59, "−0.3 to 0 eV": 0.46, "0 to 0.3 eV": 0.16, "0 to 1.5 eV": 0.18}, "shares_at_the_fermi_level_percent": {"P 3p": 50, "Pd 4d": 24, "Sr 4d": 21, "the rest": 5}, "states_at_the_fermi_level_per_eV_per_atom_of_its_element": {"Sr 4d": 0.17, "Pd 4d": 0.3, "P 3p": 0.41}}, "structure": {"cell": {"a": 4.235, "b": 11.069, "c": 15.521}, "sites": [["Sr", "4c", 0, 0.057, 0.25], ["Sr", "8f", 0, 0.3486, 0.0945], ["Pd", "8f", 0, 0.3642, 0.6169], ["P", "4c", 0, 0.7647, 0.25], ["P", "8f", 0, 0.0692, 0.0528]], "relaxed_in": "r²SCAN", "starting_structure": "a calculated one from the Alexandria database"}, "ground_state": {"method": "r²SCAN", "program": "our DFT code", "energy_above_hull_meV_per_atom": 34, "magnetic_order": "none"}, "notes_on_the_results": {"notes": ["Within 1.5 eV of the Fermi level the density of states, per eV and atom and averaged over about 0.1 eV, is highest (0.76) at −1.15 eV. Within 1.5 eV of the Fermi level it is lowest (0.075) at +0.85 eV."]}, "run_times": {"this_property": ["Our DFT code, r²SCAN single point with density of states, 2 runs (16 atoms, 243 k-points, 1,445-point k-mesh for the density of states): 55 to 65 s each on 16 vCPUs (AMD EPYC).", "Of these, the runs added for the analysis of the shells (methods run: r²SCAN) used 15 vCPU-minutes.", "Of these, the runs added for the analysis of the Fermi level (methods run: r²SCAN) used 17 vCPU-minutes.", "A calculation may also rest on runs that weren't added for it."]}}